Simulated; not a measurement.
{"formula": "Zr3PdZn3", "space_group": "Imm2", "property": "orbital make-up of the electronic states", "method": {"name": "r²SCAN, with Löwdin's projections of the states", "program": "our DFT code", "known_error": "In our tests on 61 crystals, our DFT code and VASP agreed within 0.05 eV on a centre and 1 point on a share nine times in ten, but another choice of orbitals often changes a share by 10 to 60% of itself, and typically moves a centre by 0.1 eV, or by 0.3 for an early metal's d and 0.7 for a metal's p."}, "notes": ["Our DFT code projects the states on free atoms' orbitals, made orthogonal by Löwdin's method, and our own script averages over energy, so counts and shares are approximate.", "A shell's centre is the mean energy of the middle 80% of its filled states, over all its element's atoms, and its marks are the means around their 10% and 90% points. Its count includes its share of the bonds, so a formally empty shell has one too.", "In our tests against measurement (in arXiv:1505.05245 and arXiv:2007.11150), r²SCAN put the d states of Zn and Cd 1.6 to 3.2 eV too high.", "Energies are from the Fermi level, and states are counted down to −12 eV, or −17 for Zr 4d and Zn 3d. A shell may have gaps between its marks, so its centre is a mean and needn't be a level. Weight in a distant band can pull a mark far out, and the centre too.", "Densities of states are of both spins, and are converged to about 5%, except beside narrow peaks and in dips. Those at the Fermi level are averaged over about 0.1 eV, so beside a steep edge they take in its tail.", "The rest of the states lies in shells that aren't named, such as most elements' outer s, or in no orbital, as between the atoms. Most metals' empty p shells aren't projected on, so their neighbours' counts and shares take in part of that weight."], "caution": "The crystal's structure or ground state is in some doubt; see the notes after the results.", "values": {"filled_shells": {"Zr 4d": {"electrons_per_atom": 3.3, "centre_eV": -1.68, "lower_mark_eV": -4.9, "upper_mark_eV": -0.2}, "Pd 4d": {"electrons_per_atom": 9.3, "centre_eV": -3.56, "lower_mark_eV": -4.7, "upper_mark_eV": -2.3}, "Zn 3d": {"electrons_per_atom": 9.9, "centre_eV": -7.26, "lower_mark_eV": -7.6, "upper_mark_eV": -6.9}}, "states_at_the_fermi_level_per_eV_per_atom": 0.73, "mean_states_per_eV_per_atom_in_ranges_from_the_fermi_level": {"−1.5 to 0 eV": 0.79, "−0.3 to 0 eV": 0.91, "0 to 0.3 eV": 0.72, "0 to 1.5 eV": 0.64}, "shares_at_the_fermi_level_percent": {"Zr 4d": 69, "Pd 4d": 4, "Zn 3d": 1, "the rest": 26}, "states_at_the_fermi_level_per_eV_per_atom_of_its_element": {"Zr 4d": 1.18, "Pd 4d": 0.2, "Zn 3d": 0.018}}, "structure": {"cell": {"a": 3.217, "b": 4.246, "c": 18.597}, "sites": [["Zr", "2a", 0, 0, 0], ["Zr", "2a", 0, 0, 0.3982], ["Zr", "2b", 0, 0.5, 0.1964], ["Pd", "2b", 0, 0.5, 0.6315], ["Zn", "2a", 0, 0, 0.554], ["Zn", "2a", 0, 0, 0.8392], ["Zn", "2b", 0, 0.5, 0.7675]], "relaxed_in": "r²SCAN", "starting_structure": "a calculated one from the Alexandria database"}, "ground_state": {"method": "r²SCAN", "program": "our DFT code", "energy_above_hull_meV_per_atom": 79, "magnetic_order": "ferromagnetic"}, "notes_on_the_results": {"notes": ["Within 1.5 eV of the Fermi level the density of states, per eV and atom and averaged over about 0.1 eV, is highest (0.98) at −0.20 eV. It stays above half of that from −1.63 to +0.97 eV, which reaches beyond those 1.5 eV. Within 1.5 eV of the Fermi level it is lowest (0.43) at the upper end of that range.", "The remaining notes are on the crystal's structure and ground state.", "DFT often gives a metal weak moments that the real one lacks, so this one's may not be real."]}, "run_times": {"this_property": ["Our DFT code, r²SCAN single point with density of states (7 atoms, 11×11×11 k-mesh, 21×21×21 k-mesh for the density of states, spin-polarised): 3.7 min on 16 vCPUs (AMD EPYC)."]}}